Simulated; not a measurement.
{"formula": "CuF2", "space_group": "P2_1/c", "property": "orbital make-up of the electronic states", "method": {"name": "r²SCAN, with Löwdin's projections of the states", "program": "our DFT code", "known_error": "In our tests on 61 crystals, our DFT code and VASP agreed within 0.05 eV on a centre and 1 point on a share nine times in ten, but another choice of orbitals often changes a share by 10 to 60% of itself, and typically moves a centre by 0.1 eV, or by 0.3 for an early metal's d and 0.7 for a metal's p."}, "notes": ["Our DFT code projects the states on free atoms' orbitals, made orthogonal by Löwdin's method, and our own script averages over energy, so counts and shares are approximate.", "A shell's centre is the mean energy of the middle 80% of its filled states, over all its element's atoms, and its marks are the means around their 10% and 90% points. Its count includes its share of the bonds, so a formally empty shell has one too.", "What a shell has below the lowest energy that is counted, as in the 2s bands of N, O and F, is left out, so its count can be short.", "Energies are from the valence-band top, and states are counted down to −12 eV. A shell may have gaps between its marks, so its centre is a mean and needn't be a level. Weight in a distant band can pull a mark far out, and the centre too.", "The shares of the highest filled and the lowest empty state are means over any states that are degenerate with them. Those within 0.3 eV can differ, since a flatter band nearby can outweigh that state.", "The rest of the states lies in shells that aren't named, such as most elements' outer s, or in no orbital, as between the atoms. Most metals' empty p shells aren't projected on, so their neighbours' counts and shares take in part of that weight.", "The remaining notes are on the crystal's structure and ground state.", "r²SCAN can choose the wrong magnetic order, or give one to a crystal that really has none."], "caution": "The crystal's structure or ground state is in some doubt; see the notes after the results.", "values": {"filled_shells": {"Cu 3d": {"electrons_per_atom": 9.1, "centre_eV": -1.94, "lower_mark_eV": -5.1, "upper_mark_eV": -0.6}, "F 2p": {"electrons_per_atom": 5.7, "centre_eV": -4.38, "lower_mark_eV": -6.3, "upper_mark_eV": -1.8}}, "shares_within_0.3_eV_of_the_valence_band_top_percent": {"Cu 3d": 77, "F 2p": 19, "the rest": 3}, "shares_within_0.3_eV_of_the_conduction_band_bottom_percent": {"Cu 3d": 75, "F 2p": 22, "the rest": 3}, "shares_of_the_highest_filled_state_percent": {"Cu 3d": 72, "F 2p": 24, "the rest": 3}, "shares_of_the_lowest_empty_state_percent": {"Cu 3d": 77, "F 2p": 18, "the rest": 5}}, "structure": {"cell": {"a": 3.331, "b": 4.528, "c": 5.303, "beta": 120.58}, "sites": [["Cu", "2a", 0, 0, 0], ["F", "4e", 0.2483, 0.1993, 0.7904]], "relaxed_in": "r²SCAN", "starting_structure": "a measured one from the Crystallography Open Database"}, "ground_state": {"method": "r²SCAN", "program": "our DFT code", "energy_above_hull_meV_per_atom": 0, "magnetic_order": "antiferromagnetic"}, "notes_on_the_results": {"notes": ["The remaining notes are on the crystal's structure and ground state.", "Only estimates put some other structures of this formula higher, so one may still be lower. They rest partly on a stored DFT result in our DFT code's r²SCAN, and partly on a structure that a learned potential relaxed, and DFT didn't.", "Without a U, the gap in r²SCAN of a compound with moments on an open d shell can be several times too narrow."]}, "run_times": {"this_property": ["Our DFT code, r²SCAN single point with density of states (12 atoms, 150 k-points, 1,320-point k-mesh for the density of states, spin-polarised): 49 s on 16 vCPUs (AMD EPYC)."]}}